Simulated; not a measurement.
{"formula": "V3Ge", "space_group": "Pm-3n", "property": "the elastic constants, and the bulk, shear and Young's moduli", "method": {"name": "small strains, starting from the crystal as relaxed in r²SCAN", "program": "our DFT code", "run_in": "r²SCAN", "as_run": ["Our DFT code strained the relaxed crystal, in r²SCAN."], "in_general": "The cell is strained slightly along each independent direction, its atoms are relaxed, and the elastic constants are read from the stresses, in the ground state's own method and magnetic order. The moduli are Hill's means for a dense polycrystal at 0 K. They say how a perfect crystal gives at first, and nothing of when it yields or breaks. Our DFT code, VASP or ABINIT gives the forces and stresses, and our own scripts fit the constants to them. Outside our DFT code they also relax the atoms, and they correct VASP's stress for its cutoff."}, "notes": ["Our DFT code strained the relaxed crystal, in r²SCAN."], "structure": {"cell": {"a": 4.735}, "sites": [["V", "6c", 0.25, 0, 0.5], ["Ge", "2a", 0, 0, 0]], "relaxed_in": "r²SCAN", "starting_structure": "a measured one from the Crystallography Open Database"}, "values": {"bulk_modulus_in_GPa": 197, "shear_modulus_in_GPa": 66, "Young's_modulus_in_GPa": 177}, "notes_on_the_results": {"notes": ["Elastic constants in GPa (atoms relaxed under strains of about 2%): C₁₁ = 294, C₁₂ = 149, C₄₄ = 61.2.", "A polycrystal, by Hill's mean: bulk modulus 197 GPa, shear modulus 65.6 GPa, Young's modulus 177 GPa, Poisson's ratio 0.35."]}, "run_times": {"this_calculation": ["Our DFT code, r²SCAN relaxation in a fixed cell for the elastic constants, 3 runs (8 atoms, 14×14×14 k-mesh, spin-polarised): from 19 s (1 step) to 6.2 min (5 steps) on 16 vCPUs (AMD EPYC), summing to 11 min."]}}